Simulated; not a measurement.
{"formula": "Nb2Rh3Zn", "space_group": "P4/mmm", "property": "plasma frequency and Fermi velocity", "method": {"name": "r²SCAN", "program": "The DFT code and BoltzTraP2 26.3.1", "known_error": "In our tests on 28 metals, its plasma frequencies missed the measured ones by 13% in the median and were mostly too high, most of all in the magnets Fe and FeSn, at 1.7 and 2.6 times the measured."}, "notes": ["BoltzTraP2 interpolated the bands from 510 irreducible k-points. The sums over the Fermi surface are at 300 K, without spin–orbit coupling. The plasma frequency is Drude's, unscreened. All electrons are taken to have one mean free path λ, which isn't calculated. Correlations that make electrons heavier are left out."], "values": {"plasma_frequency_eV": 6.23, "rms_fermi_velocity_1e5_m_per_s": 5.57, "resistivity_times_mean_free_path_1e-16_ohm_m2": 7.41, "lowest_plasma_frequency_eV": 5.71, "highest_plasma_frequency_eV": 6.48, "resistivity_times_mean_free_path_along_best_axis_1e-16_ohm_m2": 6.64, "resistivity_times_mean_free_path_along_worst_axis_1e-16_ohm_m2": 9.67}, "structure": {"cell": {"a": 2.903, "c": 10.613}, "sites": [["Nb", "2g", 0, 0, 0.1789], ["Rh", "1c", 0.5, 0.5, 0], ["Rh", "2h", 0.5, 0.5, 0.3481], ["Zn", "1b", 0, 0, 0.5]], "relaxed_in": "r²SCAN", "starting_structure": "a calculated one from the Alexandria database"}, "ground_state": {"method": "r²SCAN", "program": "dft", "energy_above_hull_meV_per_atom": 69, "magnetic_order": "none"}, "notes_on_the_results": {"notes": ["The plasma frequency is 6.48 eV in the ab plane and 5.71 along c, with a root mean square of 6.23. On their own k-mesh, these sums have 0.72 states per eV and atom at the Fermi level.", "The resistivity times λ is 6.64 × 10⁻¹⁶ Ω m² in the ab plane and 9.67 along c, with a harmonic mean of 7.41."]}, "run_times": {"this_property": ["r²SCAN single point with band energies, 4 runs (6 atoms, 484 k-points): from 10 s (bands at 84 k-points) to 21 s (bands at 320 k-points) on 4 vCPUs, summing to 64 s.", "r²SCAN single point with band energies (6 atoms, 484 k-points, bands at 510 k-points): 8 s on 16 vCPUs (AMD EPYC).", "BoltzTraP2, band interpolation and Boltzmann transport, 3 runs (6 atoms, 9 bands): from 12 s (84 irreducible k-points) to 13 s (510 irreducible k-points) on 4 vCPUs (AMD EPYC), summing to 37 s.", "Together these used 8.9 vCPU-minutes."]}}